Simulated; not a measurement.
{"formula": "La2NiN3", "space_group": "Immm", "property": "optical response and colour of a metal", "method": {"name": "r²SCAN", "program": "dft", "known_error": "In our tests on 21 metals, its reflectance near 633 nm missed the measured one by 4 percentage points in the median, but by 19 to 28 in copper, TiN and AuAl₂, and in an earlier test by 38 in VN."}, "notes": ["The spectrum is that of independent particles, without local fields or spin–orbit coupling. The free electrons' damping isn't calculated, but taken as 0.1 eV. The transitions between bands are smeared by 0.1 eV, and their lifetimes, which would smooth peaks and dips, are left out.", "A reflectance is a flat surface's at normal incidence, and the colour is that of its mirror reflection in daylight. They and ε are means over polarisations. The film is free-standing and has that mean ε, and the sunlight is AM1.5G. The sphere is far smaller than the wavelength, and a value for a range is a mean over photon energy. The dip is the lowest clear local minimum from 390 to 750 nm, and its place is only rough.", "These are the figures of the magnetic order that is given, and can change much with that order. The plasma energy and colour can be far off if the moments are false. r²SCAN misplaces the f levels of La, so the transitions from or to them are unreliable.", "The lowest plasmon is taken as the first energy at which ε₁ rises through zero with an ε₂ under 2, or under 5 if that zero is sharp. The strongest peak of energy loss can lie far higher. Over 8 eV ε₁ often grazes zero, so the plasmon can be many eV wide, and another zero could have counted. Its energy hasn't been tested against measurement.", "The remaining notes are on the crystal's structure and ground state.", "r²SCAN can give a metal moments that are too large, or that the real one lacks, and can choose the wrong order."], "values": {"unscreened_plasma_energy_of_free_electrons_eV": 2.07, "least_unscreened_plasma_energy_over_polarisations_eV": 0.98, "polarisation_of_plasmon_and_onset": "along b", "lowest_plasmon_eV": 11.94, "interband_onset_eV": null, "reflectance_percent": {"450 nm": 27, "550 nm": 32, "633 nm": 31, "650 nm": 31}, "permittivity_at_633_nm": {"ε1": 8.0, "ε2": 6.6}, "dip_in_reflectance": {"wavelength_nm": 390, "reflectance_percent": 24}, "interband_ε2": {"0.5 eV": 6.9, "0.75 eV": 5.8, "1 eV": 6.9, "1.25 eV": 9.1, "1.5 eV": 7.2, "2 eV": 6.7, "3 eV": 5.2, "5 eV": 6.1}, "colour_CIELAB": {"L*": 63, "a*": -5, "b*": 5, "C*": 7}, "sunlight_absorbed_by_an_opaque_piece_percent": 68, "daylight_through_a_10_nm_film_percent": 47, "width_of_hyperbolic_range_eV": 0.39, "absorption_of_a_small_sphere_in_water_um2_per_um3": {"400 to 700 nm": 13, "700 to 1350 nm": 6.1}, "mean_interband_ε2_from_800_to_2500_nm": 7.2}, "structure": {"cell": {"a": 3.722, "b": 3.737, "c": 12.699}, "sites": [["La", "4i", 0, 0, 0.3523], ["Ni", "2a", 0, 0, 0], ["N", "2d", 0.5, 0, 0.5], ["N", "4i", 0, 0, 0.1591]], "relaxed_in": "r²SCAN", "starting_structure": "a calculated one, made by putting other elements into a structure from the Materials Project or the Crystallography Open Database and relaxing it with the learned potential PET-OMat"}, "ground_state": {"method": "r²SCAN", "program": "dft", "energy_above_hull_meV_per_atom": 23, "magnetic_order": "ferromagnetic"}, "notes_on_the_results": {"notes": ["The free electrons' plasma energy is 2.07 eV (1.3 along a, 3.2 along b and 1.0 along c). The plasmon is given for light polarised along b, where the crystal conducts best. That polarisation's ε₁ first rises through zero at 0.87 eV, but with an ε₂ of 5.8 that is too damped to count as a plasmon. The lowest zero that is sharp, or has little loss, is the plasmon at 11.94 eV.", "Up to 8 eV, the mean ε₂ of the transitions between bands has local peaks of 9.1 at 1.2 eV, 8.4 at 2.4 eV and 13 at 4.6 eV. For light polarised along b, the ε₂ of the transitions between bands is already over 1 at 0.3 eV, the lowest energy that is looked at, so no onset is given. A clear window, in which it stays under 1 just above the plasmon, is looked for only where the plasmon lies under 5 eV.", "At 633 nm, depending on the polarisation, it reflects 28% along a, 32% along b and 33% along c, a contrast of 6 points by the unrounded values.", "Between 0.5 and 5 eV, a small sphere of it in water absorbs with its most prominent peak at 2.72 eV, where its cross-section for each volume is 18 μm² per μm³ and ε is 2.0 + 5.3i for the polarisation that absorbs most. By 5 eV that cross-section has risen further, to 47. The sphere's plasmon needs ε₁ near −3.5 and a small ε₂.", "From 0.3 eV, the lowest energy that is looked at, to 0.69 eV the crystal is hyperbolic: ε₁ is negative for one polarisation and positive for another, and in both larger in size than ε₂. The loss matters least at 0.32 eV, where ε is −2.0 + 9.5i along a, −74 + 32i along b and 18 + 11i along c. Its upper end is set by the negative ε₁, and just beyond it ε is −7.3 + 7.4i along b."]}, "run_times": {"this_property": ["r²SCAN single point with independent-particle optics (6 atoms, 1,024 k-points, 57 empty bands, spin-polarised): 43 min on 4 vCPUs (AMD EPYC)."]}}